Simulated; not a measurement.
{"formula": "Ca2Al2O5", "space_group": "Fmmm", "property": "Seebeck coefficient against doping and temperature", "of": {"carriers": "holes"}, "method": {"name": "Boltzmann equation at a constant relaxation time, on r²SCAN's bands with spin–orbit coupling", "program": "The DFT code and BoltzTraP2 26.3.1", "known_error": "In our only tests with gaps over 1 eV in r²SCAN, on three oxides and TiCoSb, whose gaps reach 2.2 eV, it fell short of all 14 measured coefficients, typically by a third."}, "notes": ["BoltzTraP2 interpolated the bands from 114 k-points that symmetry leaves distinct, and misses further points near the edges by about 1 meV.", "Each mass is that of one parabolic band with as many holes and the same conductivity or Seebeck coefficient.", "While one sign of carrier conducts, the coefficient depends on how the relaxation time changes with energy, and not on its length. The second set of values has scattering in proportion to the density of states, which in doped crystals missed measurements by more, nearly always falling short, and sometimes had the wrong sign.", "The highest power factor is sought among the dopings of 10¹⁷ to 10²¹ per cm³ that give the coefficient the carriers' own sign, and leave the Fermi level within 0.5 eV of the gap.", "Doping only moves the Fermi level in the static crystal's bands, which is crude at 10²¹ per cm³. Phonon drag and polarons are left out, and whether the crystal can be so doped or so heated isn't calculated.", "The remaining notes are on the crystal's structure and ground state.", "The crystal lies 28 meV per atom above another structure of this formula, a measured one (COD 9002389) in space group Ima2.", "The gap in r²SCAN is typically 20 to 30% too narrow, by our tests."], "caution": "Some of these results are doubtful; see the notes after them.", "values": {"net_doping_per_cm3": [1e+18, 1e+19, 1e+20, 1e+21], "seebeck_coefficient_microvolt_per_K": {"300 K": [590, 392, 194, 37], "600 K": [651, 452, 254, 74], "900 K": [688, 490, 292, 105]}, "seebeck_coefficient_with_scattering_by_density_of_states_microvolt_per_K": {"300 K": [582, 384, 188, 26], "600 K": [639, 441, 242, 57], "900 K": [670, 472, 273, 79]}, "seebeck_coefficient_by_axis_microvolt_per_K": {"a": {"300 K": [590, 392, 194, 36], "600 K": [650, 452, 254, 73], "900 K": [687, 489, 291, 104]}, "b": {"300 K": [590, 392, 194, 37], "600 K": [651, 452, 254, 75], "900 K": [688, 490, 292, 106]}, "c": {"300 K": [533, 336, 151, 75], "600 K": [681, 521, 353, 392], "900 K": [1161, 975, 783, 573]}}, "conductivity_over_relaxation_time_1e18_per_ohm_m_s": {"300 K": [0.021, 0.21, 2.1, 18], "600 K": [0.02, 0.2, 2.0, 17], "900 K": [0.019, 0.19, 1.8, 16]}, "conductivity_over_relaxation_time_by_axis_1e18_per_ohm_m_s": {"a": {"300 K": [0.031, 0.31, 3.1, 27], "600 K": [0.03, 0.29, 2.9, 26], "900 K": [0.028, 0.28, 2.7, 24]}, "b": {"300 K": [0.031, 0.31, 3.1, 27], "600 K": [0.03, 0.3, 2.9, 26], "900 K": [0.028, 0.28, 2.8, 25]}, "c": {"300 K": [5e-06, 4.9e-05, 0.00039, 0.0033], "600 K": [3.8e-06, 3.9e-05, 0.00038, 0.0066], "900 K": [1.5e-05, 0.00015, 0.0016, 0.042]}}, "fermi_level_below_the_valence_band_top_eV": {"300 K": [-0.12, -0.06, 0.0, 0.18], "600 K": [-0.29, -0.17, -0.04, 0.18], "900 K": [-0.47, -0.29, -0.1, 0.16]}, "conductivity_mass_in_electron_masses": {"300 K": [1.3, 1.4, 1.4, 1.6], "600 K": [1.4, 1.4, 1.4, 1.6], "900 K": [1.5, 1.5, 1.5, 1.7]}, "seebeck_mass_in_electron_masses": {"300 K": [2.1, 2.1, 2.0, 1.2], "600 K": [1.7, 1.7, 1.6, 1.3], "900 K": [1.5, 1.5, 1.5, 1.3]}, "highest_power_factor_over_relaxation_time_1e10_W_per_m_K2_s": {"300 K": 8.0, "600 K": 15, "900 K": 22}, "doping_at_that_power_factor_per_cm3": {"300 K": 1e+20, "600 K": 3e+20, "900 K": 4e+20}, "seebeck_coefficient_at_that_power_factor_microvolt_per_K": {"300 K": 169, "600 K": 170, "900 K": 172}, "gap_of_these_bands_eV": 4.18}, "structure": {"cell": {"a": 7.439, "b": 7.616, "c": 14.447}, "sites": [["Ca", "16m", 0, 0.227, 0.1437], ["Al", "8d", 0.25, 0, 0.25], ["Al", "8g", 0.3232, 0, 0], ["O", "8f", 0.25, 0.25, 0.25], ["O", "8h", 0, 0.3356, 0], ["O", "8i", 0, 0, 0.2619], ["O", "16n", 0.2185, 0, 0.1082]], "relaxed_in": "r²SCAN", "starting_structure": "a calculated one from the Alexandria database"}, "ground_state": {"method": "r²SCAN", "program": "dft", "energy_above_hull_meV_per_atom": 28, "magnetic_order": "none"}, "notes_on_the_results": {"notes": ["The bands have a gap of 4.18 eV, against a gap of 4.18 eV without spin–orbit coupling.", "Within 0.3 eV of their top, the valence bands have maxima at Γ (one valley).", "The values without an axis are for grains of all orientations side by side. It can conduct under 5% as well along c as it does at best, so the coefficient there is of little use."]}, "run_times": {"this_property": ["r²SCAN+SOC single point with band energies, 3 runs (18 atoms, 45 k-points): from 14 s (bands at 25 k-points) to 23 s (bands at 75 k-points) on 16 vCPUs (AMD EPYC), summing to 53 s.", "BoltzTraP2, band interpolation and Boltzmann transport (18 atoms, 8 bands, 114 irreducible k-points): 4 s on 4 vCPUs (Intel Xeon).", "BoltzTraP2, band interpolation and search for valleys (18 atoms, 8 bands, 114 irreducible k-points): 2 s on 4 vCPUs (Intel Xeon).", "Together these used 15 vCPU-minutes."]}}